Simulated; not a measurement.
{"formula": "BaPu2Cl8", "space_group": "Cm", "property": "Bader charges", "method": {"name": "r²SCAN+U (U = 1 eV on Pu), with Bader's analysis of the density", "program": "our DFT code", "known_error": "In our tests on over 100 crystals, our DFT code's and VASP's mean charges of an element differed by 0.01 e in the median, and by about 0.3 e at most, in perchlorates, where our DFT code's match a calculation with all the electrons."}, "notes": ["A Bader charge is not an oxidation state: in a salt it's usually smaller, and in an alloy it also counts how the atoms share the space.", "Our own script averages the atoms' charges, and gives any maximum of the density on a bond between two like atoms of a non-metal or metalloid to those atoms.", "The values leave out spin–orbit coupling.", "The remaining notes are on the crystal's structure and ground state.", "An order of f orbitals can distort a crystal far more here than it really does.", "With spin–orbit coupling a gap in r²SCAN+U is usually too narrow, so it needn't be nearer the real one than the gap without.", "r²SCAN+U can choose the wrong magnetic order, or give one to a crystal that really has none."], "caution": "The crystal's structure or ground state is in some doubt; see the notes after the results.", "values": {"mean_charges_e": {"Ba": 1.67, "Pu": 2.1, "Cl": -0.73}, "mean_basin_volumes_Å3": {"Ba": 27.4, "Pu": 19.7, "Cl": 27.9}}, "structure": {"cell": {"a": 8.649, "b": 12.674, "c": 5.429, "beta": 102.84}, "sites": [["Ba", "2a", 0, 0, 0], ["Pu", "4b", 0.0028, 0.3202, 0.5519], ["Cl", "2a", 0.3806, 0, 0.2609], ["Cl", "2a", 0.6176, 0, 0.8532], ["Cl", "4b", 0.0043, 0.2492, 0.0581], ["Cl", "4b", 0.1936, 0.1347, 0.6409], ["Cl", "4b", 0.3104, 0.3675, 0.4742]], "relaxed_in": "r²SCAN+U (U = 1 eV on Pu)", "starting_structure": "a calculated one from the Alexandria database"}, "ground_state": {"method": "r²SCAN+U", "program": "our DFT code", "energy_above_hull_meV_per_atom": 16, "magnetic_order": "ferromagnetic", "kind_of_order_is_decided_in_this_method": false}, "notes_on_the_results": {"notes": ["The remaining notes are on the crystal's structure and ground state.", "The crystal's relaxation began in space group C2/m with 11 atoms in the primitive cell, and didn't keep that symmetry.", "The ground state's moments on plutonium are the spins alone, without the orbital moments that spin–orbit coupling brings. The real moments on plutonium, and their order, may be quite different, or they may vanish.", "The magnetic order is undecided, since the lowest states are too close to rank with confidence.", "The gap depends on the order: in r²SCAN+U and on the same k-points, another state, with opposed spins and no net moment, has a gap that is 0.06 eV wider."]}, "run_times": {"this_property": ["Our DFT code, r²SCAN+U single point with Bader charges (11 atoms, 192 k-points, spin-polarised): 1.9 min on 16 vCPUs (Intel Xeon)."]}}